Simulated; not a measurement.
{"formula": "KF·2H2O", "space_group": "Pmc2_1", "property": "point defect", "of": {"defect": "interstitial K"}, "method": {"name": "DD-RSH-CAM supercell at one k-point, with the atoms held where r²SCAN+rVV10 left them after a search in PBEsol, and corrected for its size", "program": "VASP 6.6.1, with our DFT code for the band gap and the permittivities, and pydefect 0.10.1 for the correction"}, "notes": ["Charges from +1 to −1 were calculated, in a supercell of 64 atoms whose images lie 9.6 Å apart. There, at one mean-value k-point, away from Γ, VASP relaxed eight defect structures with PBEsol, and then, with r²SCAN+rVV10, the best at each charge that the defect held. A relaxation stops, often at its first step in the second functional, once it is predicted to gain under 4 meV more in the first or 8 meV in the second, and that gain is counted. One that runs out of steps may have up to 50 meV left. The size correction (after Kumagai and Oba) uses a static permittivity of 3.7 to 4.6 by axis.", "Only its likeliest places were calculated, so a lower one may have been missed. Only the nearest neighbours are listed, so longer bonds may be left out.", "In our tests on nine oxides of Zn, Cd or main-group metals, DD-RSH-CAM's gap was always wider than the measured one, by 0.7 eV on average. So this gap may be too wide, and levels may lie nearer one edge or both than is given.", "The remaining notes are on the crystal's structure and ground state.", "The gap in r²SCAN+rVV10 is typically 20 to 30% too narrow, by our tests."], "caution": "Some of these results are doubtful; see the notes after them.", "structure": {"cell": {"a": 4.054, "b": 5.099, "c": 8.654}, "sites": [["K", "2a", 0, 0.1093, 0], ["O", "2a", 0, 0.3009, 0.2903], ["O", "2b", 0.5, 0.2068, 0.6048], ["H", "2b", 0.5, 0.2739, 0.7106], ["H", "2b", 0.5, 0.3621, 0.5386], ["H", "4c", 0.1906, 0.4054, 0.3228], ["F", "2b", 0.5, 0.4028, 0.893]], "relaxed_in": "r²SCAN+rVV10", "starting_structure": "a calculated one from the Materials Project"}, "values": {"host_band_gap_eV": 11.6, "stable_charges": [1, 0], "further_charges_may_be_stable": true, "transition_levels": [{"charges": "+1/0", "above_valence_band_eV": null, "below_conduction_band_eV": null}]}, "ground_state": {"method": "r²SCAN+rVV10", "program": "our DFT code", "energy_above_hull_meV_per_atom": 0, "magnetic_order": "none"}, "notes_on_the_results": {"notes": ["VASP then ran DD-RSH-CAM on two of the defect's structures and on the perfect cell, with the atoms held. Those are the states that were stable in r²SCAN or might become so, and the hybrid hasn't tested any other charge. The valence-band top is the perfect cell's highest level, moved by r²SCAN's step from its k-point to the true top, and the gap of 11.6 eV is DD-RSH-CAM's by our DFT code. DD-RSH-CAM's share of exact exchange falls from 100% at short range to 52% at long range, which is the inverse of the crystal's electronic permittivity, and is half way between at 0.3 Å.", "As the Fermi level rises through the gap, the defect's charge goes from +1 to 0. (+1/0) isn't settled: at a charge of 0, no state was found that holds its electron, but with a calculated band mass of 0.56 free-electron masses that would be bound too tightly for a hydrogen-like model. It isn't known whether the defect can turn negative.", "Counting from the valence-band top, the study from r²SCAN+rVV10's energies, in HSE06's gap of 7.3 eV, has (+1/0) not settled.", "At a charge of +1, it has 7 H at 2.46 to 3.27 Å, 4 O at 2.59 to 2.68 Å, 2 F at 2.67 to 2.73 Å and 2 K at 3.30 to 3.46 Å, and one H atom has moved 1.7 Å away from it.", "In DD-RSH-CAM some of the charge is in a band at a charge of 0, so that state is left out.", "At a charge of +1, DD-RSH-CAM leaves a force of 0.8 eV/Å, net of any in the perfect cell, on an atom, so that state might gain up to some tenths of an eV by relaxing.", "These further numbers aren't settled. A state at a charge of 0 isn't counted, since some of the charge is in a band. If it is counted, then by DD-RSH-CAM's own states, at +1 and 0, (+1/0) lies 0.85 eV below the conduction-band bottom. The energy of so spread an electron depends on the cell. At its one k-point, the perfect crystal's lowest empty level lies 0.61 eV above the conduction-band bottom, and the electron gains up to 1.03 eV by exchange with itself."], "on_the_method": {"known_error": "This sort of defect wasn't checked systematically, but donors' levels deeper than 0.1 eV were 0.4 eV from measured ones on average, and anion vacancies' 0.2 eV."}}, "run_times": {"this_property": ["Our DFT code, r²SCAN DFPT permittivity and Born charges with their ground state (16 atoms, 48 k-points, further k-points of its own for the field's response): 10 s on 16 vCPUs (AMD EPYC).", "Our DFT code, RPA@r²SCAN dielectric matrix at one q-point with its ground state (16 atoms, 4 k-points, 746 empty bands, 150 eV screening cutoff): 22 s on 16 vCPUs (Intel Xeon).", "Our DFT code, DD-RSH-CAM single point (16 atoms, 32 k-points): 36 s on 16 vCPUs (Intel Xeon).", "Our DFT code, r²SCAN single point, 2 runs (16 atoms): 8 s (48 k-points) and 15 s (210 k-points) on 4 vCPUs (AMD EPYC).", "Our DFT code, r²SCAN single point with band energies (16 atoms, 48 k-points, bands at 85 k-points): 7 s on 16 vCPUs (AMD EPYC).", "Our DFT code, r²SCAN single point with band energies, 2 runs (16 atoms, 48 k-points): 8 s (bands at 8 k-points) and 10 s (bands at 16 k-points) on 4 vCPUs (AMD EPYC).", "Our DFT code, HSE06 single point (16 atoms, 32 k-points): 20 s on 16 vCPUs (Intel Xeon).", "Our DFT code, r²SCAN single point with band energies (16 atoms, 108 k-points, bands at 4 k-points): 14 s on 4 vCPUs (Intel Xeon).", "Our DFT code, r²SCAN DFPT Γ-point phonons, permittivity and Born charges with their ground state (16 atoms, 48 k-points, further k-points of its own for the field's response): 39 s on 4 vCPUs (AMD EPYC 9R45).", "pydefect, finite-size charge corrections, 8 runs: 2 to 4 s each on 4 vCPUs, summing to 19 s.", "Its runs, timed or not, include those on the perfect crystal, and the semilocal search for the defect's structures."]}}